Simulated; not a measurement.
{"formula": "Gd2Co3Ge5", "space_group": "C2/c", "property": "relaxed structure and formation energy", "method": {"name": "r²SCAN", "program": "dft", "known_error": "On magnetic metals in our tests, it missed measured formation enthalpies by 0.08 eV per atom and volumes by 2% on average. Its competing phases and elements may have used any of our builds. Put on one zero, their energies agreed within 0.13 meV per atom in nine of ten, but about one magnetic run in fifty ended in another state."}, "notes": ["A learned potential took the relaxation's first steps, and DFT finished it. No distortion of lower symmetry was looked for, except any that an order of spins or orbitals brings, so the crystal may be unstable against one.", "The hull is built from a list of measured and predicted phases of these elements, in the same method. Most of those were relaxed by a learned potential and then loosely by DFT, which in a few left the potential's cell as it was.", "In our tests the cohesive energies of 22 transition metals missed by 0.4 eV per atom on average, and a compound carries its elements' errors in proportion.", "The states at the Fermi level are averaged over about 0.1 eV.", "A label such as Co1 counts that element's sites, in the structure's order.", "r²SCAN puts the magnetic metals Cr, Fe and Co too low in energy beside many of their compounds, so one that has been made can seem unstable, most of all where that element is among its competing phases. In our tests, the formation energies of CoSb, Co₂P, Zr₂Co, HfCo₂, FeGe, FeSi and Cr₃Si lay about 0.1 to 0.2 eV per atom above measured ones, but those of Pt's alloys with Cr or Fe (CrPt₃, FePt, FePt₃ and Fe₃Pt) lay about as far below.", "r²SCAN can give a metal moments that are too large, or that the real one lacks, and can choose the wrong order."], "caution": "Some of these results are doubtful; see the notes after them.", "values": {"formation_energy_eV_per_atom": -0.517, "energy_above_hull_meV_per_atom": 0, "cohesive_energy_eV_per_atom": 4.68, "band_gap_eV": 0.0, "states_at_fermi_level_per_eV_per_atom": 0.32, "unenhanced_sommerfeld_coefficient_mJ_per_K2_per_mol_of_atoms": 0.75, "density_g_per_cm3": 8.72, "volume_Å3_per_atom": 16.27, "magnetic_order": "antiferromagnetic", "kind_of_order_is_decided_in_this_method": false, "net_moment_μB_per_formula_unit": 0.0, "dimensions_of_bonding": 3, "is_polar": false, "nearest_neighbours_Å": {"Co–Ge": 2.32, "Gd–Ge": 2.89}, "neighbours": {"Gd": "10 Ge at 2.89 to 3.25 Å and 5 Co at 3.07 to 3.27 Å", "Co1": "6 Ge at 2.40 to 2.81 Å, 2 Co at 2.87 Å and 2 Gd at 3.27 Å", "Co2": "5 Ge (2 at 2.32, 1 at 2.36 and 2 at 2.40 Å), 4 Gd at 3.07 to 3.24 Å and 1 Co at 3.17 Å", "Ge1": "4 Co (2 at 2.36 and 2 at 2.40 Å), 3 Ge (2 at 2.88 and 1 at 3.05 Å) and 4 Gd (2 at 3.04 and 2 at 3.21 Å)", "Ge2": "3 Co (2 at 2.40 and 1 at 2.81 Å), 4 Ge (2 at 2.65 and 2 at 2.87 Å) and 4 Gd (2 at 3.06 and 2 at 3.18 Å) [1 more Ge at 3.05 Å]", "Ge3": "3 Co (2 at 2.32 and 1 at 2.52 Å), 4 Ge (2 at 2.64 and 2 at 2.87 Å) and 4 Gd (2 at 3.04 and 2 at 3.21 Å)", "Ge4": "3 Co (1 at 2.32, 1 at 2.40 and 1 at 2.44 Å), 2 Ge at 2.64 and 2.65 Å and 4 Gd at 2.89 to 3.25 Å"}, "shortest_distances_of_other_pairs_Å": {"Gd–Gd": 3.92}, "lowest_mixture_of_other_formulas": [{"formula": "GdCoGe3", "space_group": "Cmmm", "share_of_atoms": 0.5, "formation_energy_eV_per_atom": -0.485, "structure_is_by_analogy": true}, {"formula": "GdCo2Ge2", "space_group": "I4/mmm", "share_of_atoms": 0.5, "formation_energy_eV_per_atom": -0.534, "structure_is_from": "the Materials Project"}], "energy_above_that_mixture_meV_per_atom": -7}, "structure": {"cell": {"a": 11.023, "b": 11.818, "c": 5.735, "beta": 119.43}, "sites": [["Gd", "8f", 0.2352, 0.1364, 0.2343], ["Co", "4e", 0, 0.5051, 0.25], ["Co", "8f", 0.0988, 0.1386, 0.6216], ["Ge", "4e", 0, 0.0093, 0.25], ["Ge", "4e", 0, 0.267, 0.25], ["Ge", "4e", 0, 0.7185, 0.25], ["Ge", "8f", 0.1656, 0.4054, 0.1706]], "relaxed_in": "r²SCAN", "before_relaxation": {"source": "a calculated one from the Open Quantum Materials Database", "space_group": "C2/c", "cell": {"a": 11.139, "b": 11.805, "c": 5.77, "beta": 119.56}, "sites": [["Gd", "8f", 0.2334, 0.1382, 0.2333], ["Co", "4e", 0, 0.5039, 0.25], ["Co", "8f", 0.1003, 0.1394, 0.6185], ["Ge", "4e", 0, 0.0077, 0.25], ["Ge", "4e", 0, 0.2708, 0.25], ["Ge", "4e", 0, 0.7175, 0.25], ["Ge", "8f", 0.1671, 0.4071, 0.1706]]}}, "notes_on_the_results": {"notes": ["The formation energy is relative to ferromagnetic hcp Gd, ferromagnetic fcc Co (lower in r²SCAN than its usual form) and diamond Ge.", "Another structure of this formula, one built by analogy with a form of Ce₂Co₃Ge₅, in space group Ibam, lies 3 meV per atom above the crystal, which counts as a tie, and has nearly the same volume.", "The relaxed crystal is itself among the listed phases, one built by analogy with a form of Tb₂Co₃Ge₅.", "The magnetic order is undecided, since the lowest states are too close to rank with confidence."]}, "run_times": {"relaxation_and_ground_state": ["The learned potential PET-OMat, first guess at the structure, which DFT may not use (20 atoms): 14 s on 4 vCPUs (AMD EPYC).", "r²SCAN single point (20 atoms, 32 k-points, spin-polarised): 50 s on 4 vCPUs (AMD EPYC).", "r²SCAN single point, 27 runs (spin-polarised): from 17 s (20 atoms, 96 k-points, light settings) to 1.7 min (40 atoms, 144 k-points) on 16 vCPUs (AMD EPYC), summing to 22 min.", "r²SCAN relaxation, 7 runs (spin-polarised): from 63 s (20 atoms, 288 k-points, 2 steps) to 4.1 min (20 atoms, 144 k-points, 11 steps) on 16 vCPUs (AMD EPYC), summing to 16 min.", "r²SCAN single point with band energies (40 atoms, 144 k-points, bands at 125 k-points, spin-polarised): 4.9 min on 16 vCPUs (AMD EPYC).", "Together these used 12 vCPU-hours."]}}